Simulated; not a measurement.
{"formula": "NaInGeS3", "space_group": "P2_1/m", "property": "spin–orbit splittings at the band edges", "method": {"name": "r²SCAN with spin–orbit coupling", "program": "dft", "known_error": "In our tests on 11 semiconductors with no atom heavier than tellurium, r²SCAN's split-off energies were typically 5% under the measured ones (in Carrier and Wei, arXiv:cond-mat/0403409), while its gaps are usually too narrow, and its spin splittings have had only one test against measurement (Sakano et al., arXiv:1205.3005)."}, "notes": ["The bands, and so the gap, were made self-consistent with spin–orbit coupling, with no atom moved.", "The crystal has an inversion, which with time reversal keeps every level twofold, so no band's spins are split.", "Coordinates of k are in the reciprocal axes of the conventional cell.", "The remaining notes are on the crystal's structure and ground state.", "The gap in r²SCAN+rVV10 is typically 20 to 30% too narrow, by our tests."], "values": {"r²SCAN_gap_without_the_coupling_eV": 1.34, "r²SCAN_gap_with_the_coupling_eV": 1.33, "valence_top_at": "near k = (0, 0.11, 0)", "conduction_bottom_at": "near k = (0.35, 0, −0.58)", "valence_spin_splitting_meV": 0, "valence_spin_splitting_coefficient_α_eV_Å": 0, "conduction_spin_splitting_meV": 0, "conduction_spin_splitting_coefficient_α_eV_Å": 0}, "structure": {"cell": {"a": 6.713, "b": 3.725, "c": 10.832, "beta": 101.22}, "sites": [["Na", "2e", 0.0493, 0.25, 0.1733], ["In", "2e", 0.5474, 0.25, 0.1494], ["Ge", "2e", 0.3769, 0.25, 0.5606], ["S", "2e", 0.2566, 0.25, 0.9484], ["S", "2e", 0.6384, 0.25, 0.7449], ["S", "2e", 0.8067, 0.25, 0.366]], "relaxed_in": "r²SCAN+rVV10", "starting_structure": "a calculated one from the Open Quantum Materials Database"}, "ground_state": {"method": "r²SCAN+rVV10", "program": "dft", "energy_above_hull_meV_per_atom": 36, "magnetic_order": "none"}, "notes_on_the_results": {"notes": ["Without the coupling, neither edge is a threefold level that lies clear of the other bands, so no split-off energy is given."]}, "run_times": {"this_property": ["r²SCAN single point, 2 runs (12 atoms): 9 s (36 k-points) and 17 s (150 k-points) on 4 vCPUs (Intel Xeon).", "r²SCAN single point with band energies (12 atoms, 36 k-points, bands at 85 k-points): 9 s on 16 vCPUs (Intel Xeon).", "r²SCAN single point with band energies, 3 runs (12 atoms, 36 k-points): from 11 s (bands at 10 k-points) to 17 s (bands at 20 k-points) on 4 vCPUs (Intel Xeon), summing to 42 s.", "r²SCAN+SOC single point with band energies (12 atoms, 36 k-points, with a search for the band edges over many further k-points): 18 s on 16 vCPUs (Intel Xeon).", "Together these used 12 vCPU-minutes."]}}